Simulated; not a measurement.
{"formula": "K3BP2", "space_group": "C2/c", "property": "band gap under pressure", "method": {"name": "r²SCAN+rVV10, from cells of slightly less and more volume with the shape and atoms relaxed, at 0 K", "program": "dft", "known_error": "In our tests of r²SCAN on nine mostly stiff crystals without moments, the gap's dE/d ln V was on average 1.0 eV from the measured one and its dE/dP 7 meV per GPa, though a soft crystal's error per GPa can be many times that."}, "notes": ["The remaining notes are on the crystal's structure and ground state.", "The gap in r²SCAN+rVV10 is typically 20 to 30% too narrow, by our tests."], "caution": "Some of these results are doubtful; see the notes after them.", "values": {"gap_slope_with_pressure_meV_per_GPa": -0.7, "gap_slope_with_log_volume_eV": 0.02, "least_direct_gap_slope_with_log_volume_eV": 0.04, "hydrostatic_bulk_modulus_GPa": 21.7}, "structure": {"cell": {"a": 9.245, "b": 8.787, "c": 8.996, "beta": 111.52}, "sites": [["K", "4e", 0, 0.152, 0.25], ["K", "8f", 0.2049, 0.4492, 0.9829], ["B", "4e", 0, 0.7826, 0.25], ["P", "8f", 0.1279, 0.2217, 0.6443]], "relaxed_in": "r²SCAN+rVV10", "starting_structure": "a measured one from the Crystallography Open Database"}, "ground_state": {"method": "r²SCAN+rVV10", "program": "dft", "energy_above_hull_meV_per_atom": 0, "band_gap_eV": 1.98, "magnetic_order": "none"}, "notes_on_the_results": {"notes": ["With 2% less and more volume (steps of 0.02 in ln V), and the shape and atoms relaxed, the pressure changes by +0.46 and −0.41 GPa, which is a bulk modulus of 21.7 GPa. Each 1% of volume changes a by 0.38%, b by 0.37% and c by 0.20%, and the angles too.", "The r²SCAN+rVV10 gap changes by −1 meV when squeezed and by 0 meV when stretched, so dE/d ln V is 0.02 eV and dE/dP is −0.7 meV per GPa.", "The least direct gap changes by −1 meV when squeezed and by +1 meV when stretched, so its dE/d ln V is 0.04 eV and its dE/dP is −1.7 meV per GPa.", "A slope of under 1 eV in the volume is within the method's error, so even its sign is unsure."]}, "run_times": {"this_property": ["r²SCAN+rVV10 relaxation in a fixed cell, 7 runs (12 atoms, 147 k-points): from 8 s (1 step) to 15 s (3 steps) on 16 vCPUs (AMD EPYC), summing to 79 s.", "r²SCAN+rVV10 single point with band energies, 3 runs (12 atoms, 32 k-points, bands at 45 k-points): 6 to 7 s each on 16 vCPUs (AMD EPYC), summing to 19 s.", "Together these used 26 vCPU-minutes."]}}